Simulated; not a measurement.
{"formula": "Pt6In5B2", "space_group": "P-62m", "property": "orbital make-up of the electronic states", "method": {"name": "r²SCAN, with Löwdin's projections of the states", "program": "our DFT code", "known_error": "In our tests on 61 crystals, our DFT code and VASP agreed within 0.05 eV on a centre and 1 point on a share nine times in ten, but another choice of orbitals often changes a share by 10 to 60% of itself, and typically moves a centre by 0.1 eV, or by 0.3 for an early metal's d and 0.7 for a metal's p."}, "notes": ["Our DFT code projects the states on free atoms' orbitals, made orthogonal by Löwdin's method, and our own script averages over energy, so counts and shares are approximate.", "A shell's centre is the mean energy of the middle 80% of its filled states, over all its element's atoms, and its marks are the means around their 10% and 90% points. Its count includes its share of the bonds, so a formally empty shell has one too.", "Energies are from the Fermi level, and states are counted down to −12 eV, or −17 for In 5s, In 5p and B 2p. A shell may have gaps between its marks, so its centre is a mean and needn't be a level. Weight in a distant band can pull a mark far out, and the centre too.", "Densities of states are of both spins, and are converged to about 5%, except beside narrow peaks and in dips. Those at the Fermi level are averaged over about 0.1 eV, so beside a steep edge they take in its tail.", "The rest of the states lies in shells that aren't named, such as most elements' outer s, or in no orbital, as between the atoms. Most metals' empty p shells aren't projected on, so their neighbours' counts and shares take in part of that weight.", "These states are calculated without spin–orbit coupling, which would split In 5p and Pt 5d."], "structure": {"cell": {"a": 6.849, "c": 5.54}, "sites": [["Pt", "6i", 0.2499, 0, 0.2465], ["In", "2c", "1/3", "2/3", 0], ["In", "3g", 0.5896, 0, 0.5], ["B", "1a", 0, 0, 0], ["B", "1b", 0, 0, 0.5]], "relaxed_in": "r²SCAN", "starting_structure": "a calculated one, made by putting other elements into a structure from the Materials Project or the Crystallography Open Database and relaxing it with the learned potential PET-OMat"}, "values": {"filled_shells": {"Pt 5d": {"electrons_per_atom": 8.9, "centre_eV": -4.36, "lower_mark_eV": -7.0, "upper_mark_eV": -2.5}, "In 5s": {"electrons_per_atom": 1.2, "centre_eV": -6.13, "lower_mark_eV": -9.1, "upper_mark_eV": -1.7}, "In 5p": {"electrons_per_atom": 1.9, "centre_eV": -4.32, "lower_mark_eV": -8.6, "upper_mark_eV": -1.1}, "B 2p": {"electrons_per_atom": 2.5, "centre_eV": -5.84, "lower_mark_eV": -9.0, "upper_mark_eV": -1.5}}, "states_at_the_fermi_level_per_eV_per_atom": 0.21, "mean_states_per_eV_per_atom_in_ranges_from_the_fermi_level": {"−1.5 to 0 eV": 0.22, "−0.3 to 0 eV": 0.17, "0 to 0.3 eV": 0.36, "0 to 1.5 eV": 0.33}, "shares_at_the_fermi_level_percent": {"In 5p": 38, "Pt 5d": 34, "In 5s": 11, "B 2p": 8, "the rest": 9}, "states_at_the_fermi_level_per_eV_per_atom_of_its_element": {"Pt 5d": 0.15, "In 5s": 0.061, "In 5p": 0.21, "B 2p": 0.11}}, "ground_state": {"method": "r²SCAN", "program": "our DFT code", "energy_above_hull_meV_per_atom": 50, "magnetic_order": "none"}, "notes_on_the_results": {"notes": ["Within 1.5 eV of the Fermi level the density of states, per eV and atom and averaged over about 0.1 eV, is highest (0.45) at +0.30 eV. Within 1.5 eV of the Fermi level it is lowest (0.15) at −0.25 eV."]}, "run_times": {"this_property": ["Our DFT code, r²SCAN single point with density of states (13 atoms, 252 k-points, 1,452-point k-mesh for the density of states): 38 s on 16 vCPUs (AMD EPYC)."]}}